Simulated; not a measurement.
{"formula": "MgAs2O6", "space_group": "P-31m", "property": "quasiparticle band gap", "method": {"name": "G₀W₀ from r²SCAN, without phonons or spin–orbit coupling, but for the values that name the coupling", "program": "dft", "known_error": "In our tests on 25 oxides such as SnO₂, CaO and LaAlO₃, G₀W₀ from r²SCAN missed 12 measured band gaps by 0.4 eV on average, either way, and lay 0.3 above 13 edges of absorption."}, "notes": ["For the gap with spin–orbit coupling, each band edge is moved as the coupling moves it in r²SCAN.", "Excitons absorb light below this gap: by some tens of meV in a covalent semiconductor, by up to several tenths of an eV in an oxide, and by 1 to 4 eV where molecular ions or separate groups, such as NO₂⁻ or VO₄³⁻, hold them.", "The DFT code gives the quasiparticle levels, and our own scripts extrapolate them in plane waves and k-points and interpolate them onto a denser mesh of k-points.", "Coordinates of k are in the reciprocal axes of the conventional cell."], "caution": "The crystal's structure or ground state is in some doubt; see the notes after the results.", "values": {"band_gap_eV": 6.2, "gap_type": "indirect", "valence_top_at": "near k = (0.3, 0, 0)", "conduction_bottom_at": "Γ", "least_direct_gap_eV": 6.34, "least_direct_gap_at": "Γ", "numerical_error_eV": 0.06, "quasiparticle_weight_at_valence_top": 0.79, "quasiparticle_weight_at_conduction_bottom": 0.84, "gap_between_the_same_states_in_r²SCAN_eV": 4.05, "gap_between_the_same_states_with_bare_exchange_eV": 14.2, "band_gap_with_spin_orbit_eV": 6.21, "least_direct_gap_with_spin_orbit_eV": 6.34}, "structure": {"cell": {"a": 4.772, "c": 4.546}, "sites": [["Mg", "1a", 0, 0, 0], ["As", "2d", "1/3", "2/3", 0.5], ["O", "6k", 0.3631, 0, 0.2774]], "relaxed_in": "r²SCAN", "starting_structure": "a calculated one, made by putting other elements into a structure from the Materials Project or the Crystallography Open Database and relaxing it with the learned potential PET-OMat"}, "ground_state": {"method": "r²SCAN", "program": "dft", "energy_above_hull_meV_per_atom": 0, "band_gap_eV": 4.05, "magnetic_order": "none"}, "notes_on_the_results": {"notes": ["On 96 k-points, with the screening and the empty bands cut off at 100 eV, G₀W₀'s gap is an unconverged 6.02 eV. Extrapolating the mesh, from 48 and 96 points, changes that by −0.01 eV. Extrapolating the basis, by runs with harder PAW files and cutoffs of up to 400 eV on a coarser mesh, and by a remainder that is fitted to higher cutoffs in small cells, changes it by +0.20 eV. An edge lies between the mesh's points, where the correction is interpolated. The numerical error is about ±0.06 eV, mostly from the basis.", "Spin–orbit coupling changes r²SCAN's gap by under 0.02 eV.", "The remaining notes are on the crystal's structure and ground state.", "Learned potentials relaxed some other structures of this formula and put them higher, and DFT didn't calculate them, so one may still be lower."]}, "run_times": {"this_property": ["G₀W₀@r²SCAN quasiparticle energies with their ground state, 5 runs (9 atoms): from 3 s (2×2×2 k-mesh, 242 bands, 100 eV screening cutoff) to 13 s (2×2×2 k-mesh, 891 bands, 260 eV screening cutoff) on 4 vCPUs (AMD EPYC), summing to 40 s.", "G₀W₀@r²SCAN quasiparticle energies with their ground state (9 atoms, 2×2×2 k-mesh, 1,666 bands, 400 eV screening cutoff): 22 s on 16 vCPUs (Intel Xeon).", "r²SCAN single point with band energies, 2 runs (9 atoms, 5×5×5 k-mesh): 5 s (bands at 13 k-points) and 8 s (bands at 2 k-points) on 4 vCPUs (Intel Xeon).", "r²SCAN+SOC single point with band energies (9 atoms, 5×5×5 k-mesh, with a search for the band edges over many further k-points): 5 s on 16 vCPUs (AMD EPYC).", "Together these used 11 vCPU-minutes."]}}